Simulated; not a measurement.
{"formula": "InO", "space_group": "I4/mmm", "property": "elastic stiffness", "method": {"name": "r²SCAN, from the stresses under strains of about 1% with the atoms relaxed, at 0 K", "program": "dft", "known_error": "In our tests of r²SCAN on semiconductors and insulators without moments, the bulk modulus was typically 6% from the measured one (167 crystals), and the shear modulus 4%, mostly too high (57)."}, "notes": ["The constants are the independent ones, in Voigt's notation, with x along a and y in the plane of a and b.", "The first three moduli are a polycrystal's, as Hill's means of Reuss's and Voigt's bounds, and they give the sound speeds and the Debye temperature. The hydrostatic bulk modulus is a single crystal's, in the limit of zero pressure. The minimum conductivity is Cahill's estimate of what vibrations alone would carry in the same solid fully disordered, at high temperature, and isn't the crystal's.", "An elastically stable crystal can still have unstable vibrations.", "The remaining notes are on the crystal's structure and ground state.", "The gap of an oxide of Zn, Cd, In or tetravalent Sn in r²SCAN is often half the real one."], "caution": "Some of these results are doubtful; see the notes after them.", "values": {"bulk_modulus_GPa": 96.3, "shear_modulus_GPa": 27.4, "young_modulus_GPa": 75.0, "poisson_ratio": 0.37, "elastically_stable": true, "elastic_constants_GPa": {"C11": 119, "C12": 109, "C13": 58.9, "C33": 174, "C44": 23.7, "C66": 82.3}, "density_g_per_cm3": 5.97, "hydrostatic_bulk_modulus_GPa": 96.3, "bulk_modulus_bounds_GPa": [96.3, 96.3], "shear_modulus_bounds_GPa": [16.4, 38.4], "universal_anisotropy_index": 6.7, "bulk_over_shear_modulus": 3.52, "young_moduli_along_x_y_z_GPa": [19.9, 19.9, 144], "linear_compressibilities_along_x_y_z_per_TPa": [3.51, 3.51, 3.37], "longitudinal_sound_speed_km_per_s": 4.72, "transverse_sound_speed_km_per_s": 2.14, "mean_sound_speed_km_per_s": 2.42, "debye_temperature_K": 273, "minimum_lattice_thermal_conductivity_W_per_m_K": 0.72}, "structure": {"cell": {"a": 3.914, "c": 9.507}, "sites": [["In", "4e", 0, 0, 0.1458], ["O", "4d", 0, 0.5, 0.25]], "relaxed_in": "r²SCAN", "starting_structure": "a calculated one from the Alexandria database"}, "ground_state": {"method": "r²SCAN", "program": "dft", "energy_above_hull_meV_per_atom": 0, "magnetic_order": "none"}, "notes_on_the_results": {"notes": ["The crystal is so anisotropic that its polycrystal's shear modulus, and what follows from that, is only a rough guide."]}, "run_times": {"this_property": ["r²SCAN relaxation in a fixed cell for the elastic constants, 4 runs (4 atoms, 243 k-points): from 5 s to 16 s (both of those: 3 steps) on 4 vCPUs (AMD EPYC), summing to 41 s."]}}